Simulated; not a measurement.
{"property": "how strain changes a hop's barrier", "host": "bixbyite Sc2O3", "formula": "Sc2O3", "defect": "an interstitial Be", "symbol": "Be_i", "method": "Plane-wave PAW DFT, in a supercell of 160 sites with one k-point away from Γ, Gaussian smearing of 0.01 eV and no symmetry, at 0 K and without vibrations, dispersion or spin–orbit coupling. The starts are the lowest form and the highest saddle of the lowest path for long-range travel that a search with elastic bands had found in r²SCAN, without strain and with an older build. r²SCAN relaxed the atoms to 0.005 eV/Å without strain, and to 0.01 at each strain of the series. The saddle, to twice those forces, came from a minimum-mode search that tested its curvature and order once but not its ends, and was mostly followed by relaxations across that mode and our own Newton steps along it. HSE06 and PBEsol each moved the atoms again, without strain. Each method has its own lattice and elastic constants, and its cutoff's middle is 570 eV in r²SCAN, 510 eV in HSE06 and 510 eV in PBEsol. Each relaxed cell was searched for lower electronic states. A strained one starts from the unstrained structure and magnetic order, so another form may come lower under strain. Dipoles come from the stress less the perfect supercell's, averaged over the defect's own symmetry. Charged formation energies have Kumagai and Oba's correction, with r²SCAN's static permittivity and its slope in the strain. Their dipoles take the band edge's own slope, in place of the program's estimated offset. A barrier is a plain difference of energies.", "known_error": "This kind missed its check against measurements. The main methods missed five measured migration volumes, all small, by 93% of their mean size on average. Only one was in a host with a gap, germanium, where r²SCAN has the right sign but over twice the size. No saddle's anisotropy was checked. A migration volume can depend on the supercell's size, mostly in oxides and Ge. In r²SCAN a larger supercell changed 13 of 77 migration volumes by over 10% and 0.5 Å³, with a median of 19% among those. Ten of them were among the 32 in oxides, and two among the five in Ge.", "definitions": "Strain and stress are positive in tension. The conventional cell's a lies along x and its b in the plane of x and y, and tensors are listed as xx, yy, zz, yz, xz and xy. The elastic dipole is minus the formation energy's slope in the strain, with the atoms' chemical potentials fixed. The relaxation volume is that energy's slope in the pressure, where 1 Å³ is 6.24 meV/GPa. It's the crystal's change of volume at a fixed number of sites. An atom's listed neighbours are only its nearest, and may leave out bonds that are over about a tenth longer. A charged defect's values depend on where its electrons go, and have the Fermi level tied to the valence band's top unless they name the conduction band. Where a strain splits either edge, dipoles and slopes take its mean. The barrier is the saddle's energy over the lowest form's, which needn't lie beside it, and leaves out the defect's formation. The migration dipole is the saddle's less the mean over the lowest form's orientations, and a positive migration volume means that pressure raises the barrier. Under biaxial strain the crystal is a film on the named plane with a free face, and under uniaxial stress a bar along the named direction with free sides, both by linear elasticity. Slopes are for the printed orientation under each equivalent plane or direction. The series takes at each sign the one that lowers the energy most, as if the defect could turn, and does so for the form and the saddle separately, so it gives the easiest copy of this hop, which needn't be enough for long-range travel. The barrier's slopes hold only while a strain splits the lowest form's orientations by less than kT.", "notes": ["This charge needn't be the stable one at a given Fermi level.", "The series has no value for the saddle at a biaxial strain of +2%, since its run didn't finish."], "host_crystal": {"space_group": "Ia-3", "a_b_c_Å": {"r²SCAN": [9.834, 9.834, 9.834], "HSE06": [9.825, 9.825, 9.825], "PBEsol": [9.788, 9.788, 9.788]}, "volume_per_atom_Å3": {"r²SCAN": 11.89, "HSE06": 11.85, "PBEsol": 11.72}, "bulk_modulus_GPa": {"r²SCAN": 182, "HSE06": 182, "PBEsol": 179}, "elastic_constants_in_r²SCAN_GPa": {"C11": 288, "C12": 129, "C44": 93}, "band_gap_eV": {"r²SCAN": 4.44, "HSE06": 5.71, "PBEsol": 3.86}, "gap_under_pressure_meV_per_GPa": {"r²SCAN": 8.3, "HSE06": 8.1, "PBEsol": 6.1}}, "lowest_form": {"charge": 2, "net_spin_μB": 0, "structure_in_r²SCAN": {"point_group_within_0.1_Å": "2", "in_words": "One Be lies between the sites, with 4 O at 1.59 to 1.69 Å. The host's other largest moves are O by 0.56 Å and O by 0.56 Å.", "nearest_atoms_Å": ["Be 0.00 0.00 0.00", "O 0.88 0.89 -0.99", "O -0.88 0.89 0.99", "O -1.06 -0.94 -0.93", "O 1.06 -0.94 0.93"]}, "Bader_charges_and_volumes_in_r²SCAN": "Be +1.74 e and 1.3 Å³; the perfect host's O -1.40 e and 14.1 Å³; the perfect host's Sc +2.10 e and 8.6 Å³", "elastic_dipole_eV": {"r²SCAN": [11.0, 8.6, 9.0, 0.0, -1.8, 0.0], "HSE06": [11.1, 8.6, 9.1, 0.0, -1.6, 0.0], "PBEsol": [10.6, 8.5, 8.8, 0.0, -1.8, 0.0]}, "relaxation_volume_Å3": {"r²SCAN": 8.4, "HSE06": 8.4, "PBEsol": 8.3}, "relaxation_volume_with_the_Fermi_level_at_the_conduction_band_Å3": {"r²SCAN": 11.0, "HSE06": 11.0, "PBEsol": 10.3}}, "saddle": {"charge": 2, "net_spin_μB": 0, "structure_in_r²SCAN": {"point_group_within_0.1_Å": "1", "in_words": "One Be lies between the sites, with 2 O at 1.60 Å, 1 O at 1.77 Å and 1 Sc at 2.26 Å. One Sc has 3 O at 1.99 to 2.02 Å, 3 O at 2.17 to 2.30 Å and 1 Be at 2.26 Å, and lies 0.60 Å from a site of Sc, which in the perfect crystal has 6 neighbours at a mean 2.12 Å. The host's other largest moves are O by 0.49 Å.", "nearest_atoms_Å": ["Sc -0.57 -0.59 -0.78", "Be 0.57 0.59 0.78", "O 0.98 -0.96 0.87", "O -0.98 0.95 0.87", "O 0.97 0.94 -0.91", "O 0.72 -1.64 -1.87", "O -1.71 0.71 -1.78", "O -1.61 -1.72 0.53"]}, "Bader_charges_and_volumes_in_r²SCAN": "Be +1.74 e and 1.7 Å³; Sc +2.03 e and 8.6 Å³", "elastic_dipole_eV": {"r²SCAN": [4.9, 6.0, -0.4, 2.0, 4.3, 0.0], "HSE06": [5.0, 6.2, -0.2, 2.1, 4.6, 0.2], "PBEsol": [4.5, 5.5, -0.3, 1.8, 3.9, 0.0]}, "relaxation_volume_Å3": {"r²SCAN": 3.1, "HSE06": 3.2, "PBEsol": 2.9}, "relaxation_volume_with_the_Fermi_level_at_the_conduction_band_Å3": {"r²SCAN": 5.7, "HSE06": 5.8, "PBEsol": 4.8}}, "hop": {"largest_moves_between_its_ends": "Be by (0.9, 0.5, -1.6) Å", "barrier_eV": {"r²SCAN": 1.65, "HSE06": 1.77, "PBEsol": 1.49}, "migration_dipole_eV": {"r²SCAN": [-4.6, -3.5, -9.9, 2.0, 4.3, 0.0], "HSE06": [-4.6, -3.4, -9.8, 2.1, 4.6, 0.2], "PBEsol": [-4.8, -3.8, -9.6, 1.8, 3.9, 0.0]}, "migration_volume_Å3": {"r²SCAN": -5.3, "HSE06": -5.2, "PBEsol": -5.4}, "slopes_of_the_barrier": {"meV_per_%_of_biaxial_strain": {"(0 0 1)": {"r²SCAN": -9, "HSE06": -6, "PBEsol": -2}, "(0 1 0)": {"r²SCAN": 114, "HSE06": 115, "PBEsol": 109}, "(1 0 0)": {"r²SCAN": 93, "HSE06": 92, "PBEsol": 91}}, "meV_per_%_of_strain_under_uniaxial_stress": {"[1 1 0], [1 -1 0]": {"r²SCAN": -3, "HSE06": -2, "PBEsol": -1}, "[1 0 -1]": {"r²SCAN": 97, "HSE06": 101, "PBEsol": 89}, "[1 0 1]": {"r²SCAN": -10, "HSE06": -14, "PBEsol": -7}, "[0 1 -1]": {"r²SCAN": 60, "HSE06": 61, "PBEsol": 57}, "[0 1 1]": {"r²SCAN": 10, "HSE06": 9, "PBEsol": 12}}}, "classical_rates_with_an_assumed_prefactor_of_1e13_per_s": {"at_400_°C": {"log10_of_hops_per_s": {"r²SCAN": 0.7, "HSE06": -0.3, "PBEsol": 1.8}, "factor_at_1_GPa_of_pressure": {"r²SCAN": 1.8, "HSE06": 1.8, "PBEsol": 1.8}, "range_of_the_methods_in_decades": 2.1}}}, "agreement_of_the_methods": "Each of the defect's volumes and slopes has 3 methods. Of the 12 that aren't close to zero, they agree on every sign, and their range is a median 9% of the largest size.", "series_in_r²SCAN": {"hydrostatic_pressure": {"volume_change_%": [-1.5, 0.0, 1.5], "pressure_GPa": [2.83, 0.0, -2.64], "lowest_form": {"mean_distance_from_Be_to_its_4_nearest_O_Å": [1.643, 1.643, 1.644]}, "saddle": {"mean_distance_from_Be_to_its_3_nearest_O_Å": [1.659, 1.657, 1.655]}, "barrier_eV": [1.557, 1.649, 1.737]}, "biaxial_strain_on_(0 0 1)_unless_another_is_named": {"strain_%": [-2.0, -1.0, 0.0, 1.0, 2.0], "stress_GPa": [-6.42, -3.11, 0.0, 2.92, 5.64], "volume_change_per_unit_strain": 1.1, "lowest_form": {"plane": ["(1 0 0)", "(1 0 0)", null, "(0 1 0)", "(0 1 0)"], "mean_distance_from_Be_to_its_4_nearest_O_Å": [1.64, 1.642, 1.643, 1.643, 1.642]}, "saddle": {"plane": ["(0 1 0)", "(0 1 0)", null, "(0 0 1)", null], "mean_distance_from_Be_to_its_3_nearest_O_Å": [1.636, 1.647, 1.657, 1.638, null]}, "barrier_eV": [1.442, 1.554, 1.649, 1.656, null]}, "uniaxial_stress_along_[1 1 0]_unless_another_is_named": {"strain_%": [-1.0, 0.0, 1.0], "stress_GPa": [-2.34, 0.0, 2.25], "volume_change_per_unit_strain": 0.42, "lowest_form": {"direction": ["[1 0 1]", null, "[1 0 -1]"], "mean_distance_from_Be_to_its_4_nearest_O_Å": [1.645, 1.643, 1.645]}, "saddle": {"direction": ["[1 0 -1]", null, "[1 0 1]"], "mean_distance_from_Be_to_its_3_nearest_O_Å": [1.647, 1.657, 1.653]}, "barrier_eV": [1.568, 1.649, 1.664]}}, "run_times": ["r²SCAN relaxation and search for lower states of the perfect supercell, in the DFT code (160 atoms): 311 s on 8 vCPUs (AMD EPYC).", "r²SCAN relaxation and search for lower states, in the DFT code (161 atoms): 402 s on 8 vCPUs (AMD EPYC 9755).", "r²SCAN relaxations and searches for lower states under strain of the perfect supercell, in the DFT code, 6 runs (160 atoms): 551 to 1,122 s each on 8 vCPUs (AMD EPYC).", "r²SCAN relaxations and searches for lower states under strain, in the DFT code (161 atoms): 3,597 s on 8 vCPUs (AMD EPYC 9755).", "r²SCAN saddle search and search for lower states, in the DFT code (161 atoms): 1,486 s on 8 vCPUs (AMD EPYC 9755).", "r²SCAN saddle searches and searches for lower states under strain, in the DFT code (161 atoms): 5,581 s on 8 vCPUs (AMD EPYC 9755).", "HSE06 relaxation and search for lower states of the perfect supercell, in the DFT code (160 atoms): 33 s on one H200.", "HSE06 relaxation and search for lower states, in the DFT code (161 atoms): 34 s on one H100.", "HSE06 saddle search and search for lower states, in the DFT code (161 atoms): 41 s on one H100.", "PBEsol relaxation and search for lower states of the perfect supercell, in the DFT code (160 atoms): 114 s on 8 vCPUs (AMD EPYC).", "PBEsol relaxation and search for lower states, in the DFT code (161 atoms): 191 s on 8 vCPUs (AMD EPYC 9755).", "PBEsol saddle search and search for lower states, in the DFT code (161 atoms): 230 s on 8 vCPUs (AMD EPYC 9755)."]}